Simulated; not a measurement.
{"material": "amorphous SiO₂/largely crystalline HfO₂ with an oxide layer of P", "family": "dipole layers between amorphous silica and largely crystalline hafnia", "design": {"dopant": "P", "codopant": null, "share": 50}, "added_cations_1e14_per_cm2": {"P": 7.26}, "method": "Learned potentials made this structure. NEP89 quenched the two films, and PET-MAD relaxed them, and then, with every mass set to 25 u, melted the middle of the stack at 5000 K, held it at 3200 K for 4.5 ps, cooled it to 1400 K in 9 ps and then to 100 K, and relaxed it. r²SCAN at 500 eV (PAW, Γ point, dipole correction) then relaxed it for up to 12 steps, towards 0.12 eV/Å. Atoms tagged 0 stayed where the potentials put them, and those tagged 2 moved as one body. The undoped stacks' and crystalline oxides' values were calculated beforehand in the DFT code, with the same PAW files. A threshold shift is the vacuum step of a blank, which is the same stack with a layer of HfO₂, less this stack's. In trials with P alone, no chain of bonds joined the silica to the hafnia in 3 of 16 cells. The shift of such a cell is that of two separate faces with the oxide between them, and not of a bonded gate stack.", "check_against_measurements": "This method missed its check: for six elements, differences between mean shifts were 0.32 V off, where 0.25 was allowed and predicting no change gives 0.44. That supports a large change's direction, and not its size. The other quantities are unchecked. No measured shift was compared for P.", "limits": "There is no silicon channel, gate metal or fixed charge, and the layer was put at the interface by hand. The potentials have no explicit long-range electrostatics. PET-MAD's energies favour large dipoles more than r²SCAN's do, so it probably exaggerates differences between layers. The slab's free faces can set its gap. The melt's height is fixed by an assumed volume for each oxide, which the added thickness mostly repeats.", "note": "This is one small glass. Its step scatters from glass to glass by 0.6 to 1.2 V, depending on the layer, so only the mean of many is a prediction. A state's shares are as the DFT code divides it among the atoms, and another division would give other shares.", "zero_of_the_shifts": "The blank only adds HfO₂ to HfO₂, which should shift nothing, yet its vacuum step lies 0.26 ± 0.05 V from that of the stack with no layer, for an unknown cause. So the zero of these shifts is unsure by about that much, and those from the blank were mostly more negative than the measured ones.", "threshold_shift_of_all_cells_V": {"mean": -0.386, "standard_error": 0.126, "cells": 123, "mean_from_the_stack_with_no_layer": -0.117}, "r2SCAN": {"vacuum_step_hafnia_less_silica_eV": -1.292, "slab_gap_eV": 4.108, "highest_filled_state_shares": {"Si": 0.0, "O": 0.95, "Hf": 0.01, "P": 0.05}, "lowest_empty_state_shares": {"Si": 0.0, "O": 0.4, "Hf": 0.6, "P": 0.0}, "threshold_shift_V": -1.013, "largest_force_left_eV_per_angstrom": 0.297, "dopants": {"P": {"effective_coordination_number": 3.88, "oxygen_bond_angstrom": 1.532, "share_of_its_oxygens_on_Si": 0.21, "share_of_its_oxygens_on_Hf": 0.57}}, "Si_O_Si_bridges": 44, "oxygens_on_one_Si": 7, "O_O_bonds": 0}, "structure_from_the_learned_potentials": {"cell_angstrom": [10.5, 10.5, 30.0], "elements": "Si O Si Si Si O O Si O O Si O O O O O Si O Si O O O O Si O Si Si O O O O Si O O O Si Si Si O O O Si Si Si Si O Si O O O O O O Si O O Si O O O O O O O O O Si O O Si O O Hf Hf O O O O Hf O Hf O O O O O O O Hf O O O O Hf Hf O O O Hf Hf O O Hf Hf O O O Hf O O O O O O O Hf Hf O Hf O O O O O O O O Hf O Hf O Hf Hf O O Hf O Hf O Hf O Hf Hf O O P O P O O O O O P P O O P O O P O O P O O O O P O O O", "tags": "0001010000011000011101010110001101000011101101101010110000110100111010112122212111221112112122221221222122112211222122111122111212112112212211111111111111111111111111111111", "positions_angstrom": [[4.517, 4.554, 6.071], [3.075, 4.313, 6.765], [4.161, 9.939, 6.088], [7.034, 4.638, 12.777], [8.043, 7.101, 6.154], [4.182, 0.619, 10.14], [4.951, 3.144, 5.415], [3.866, 0.668, 8.569], [1.1, 3.578, 8.431], [8.564, 9.489, 8.52], [5.426, 1.963, 6.432], [9.773, 9.918, 10.837], [9.906, 1.611, 12.102], [9.339, 2.092, 8.159], [1.422, 2.11, 6.324], [8.844, 5.83, 5.558], [1.598, 0.598, 6.905], [9.731, 4.512, 17.63], [3.368, 0.635, 11.545], [7.565, 8.228, 10.592], [9.036, 8.365, 6.216], [5.598, 3.894, 12.773], [6.899, 2.22, 6.997], [1.544, 5.044, 12.677], [2.257, 0.732, 8.383], [6.429, 7.086, 10.917], [8.943, 8.817, 9.961], [7.51, 6.721, 7.652], [4.508, 1.939, 7.786], [8.569, 0.456, 6.263], [3.496, 7.806, 13.955], [0.889, 7.411, 10.746], [5.689, 4.797, 7.178], [3.01, 4.416, 12.359], [2.621, 10.382, 5.869], [6.006, 6.187, 7.95], [9.541, 4.578, 6.273], [8.461, 1.982, 6.778], [5.284, 7.744, 11.884], [5.832, 6.375, 9.563], [1.926, 8.517, 10.849], [9.264, 9.726, 7.052], [4.081, 3.39, 12.998], [2.21, 7.23, 14.729], [1.624, 3.633, 6.878], [1.766, 0.777, 11.246], [0.291, 0.315, 11.736], [5.227, 0.574, 5.617], [7.104, 5.858, 11.733], [0.638, 4.596, 6.014], [3.764, 3.33, 14.627], [5.017, 7.252, 7.23], [9.999, 7.53, 9.938], [4.603, 8.628, 13.078], [9.304, 4.631, 7.907], [4.519, 5.859, 5.08], [5.155, 7.275, 5.603], [0.322, 10.137, 7.097], [0.432, 3.886, 12.751], [7.288, 9.656, 16.102], [6.736, 7.377, 5.219], [1.765, 5.849, 14.058], [4.384, 8.617, 5.182], [4.37, 9.854, 7.728], [1.065, 5.987, 11.428], [9.773, 3.587, 10.364], [9.706, 3.2, 11.942], [8.979, 3.137, 5.756], [7.156, 5.291, 14.295], [10.008, 3.449, 8.792], [3.857, 1.949, 12.362], [8.246, 3.62, 12.494], [3.677, 2.969, 23.4], [3.378, 4.128, 19.128], [8.92, 1.558, 22.914], [3.679, 1.597, 24.874], [1.93, 4.087, 23.097], [8.039, 2.008, 15.43], [0.178, 2.972, 23.395], [8.542, 10.053, 19.35], [5.288, 1.75, 20.657], [3.831, 5.406, 20.845], [5.426, 1.558, 22.914], [3.675, 6.857, 24.845], [3.46, 8.156, 20.982], [9.662, 10.04, 15.029], [7.275, 1.533, 17.654], [1.932, 9.344, 23.086], [5.731, 4.796, 21.092], [1.73, 7.566, 18.763], [7.178, 4.418, 24.918], [9.792, 4.958, 20.643], [3.674, 4.415, 24.92], [0.18, 8.227, 23.366], [5.426, 5.565, 24.483], [8.926, 4.084, 23.103], [9.392, 7.629, 18.962], [3.683, 9.653, 24.904], [8.93, 0.302, 24.491], [0.182, 8.989, 19.35], [5.425, 4.085, 23.108], [0.18, 4.417, 24.912], [7.18, 8.224, 23.37], [8.901, 0.431, 16.739], [0.177, 6.857, 24.838], [5.423, 6.812, 22.892], [0.037, 9.912, 17.569], [8.859, 6.628, 20.571], [5.435, 9.342, 23.088], [1.93, 6.817, 22.887], [0.288, 2.563, 21.249], [5.621, 2.495, 15.949], [7.175, 1.599, 24.875], [0.182, 9.655, 24.904], [0.179, 1.598, 24.865], [9.063, 1.235, 20.825], [3.682, 8.224, 23.367], [7.175, 6.857, 24.846], [1.549, 0.868, 17.299], [3.74, 0.283, 21.188], [1.646, 5.02, 19.634], [0.192, 0.054, 20.773], [8.922, 6.813, 22.888], [7.184, 9.654, 24.909], [4.822, 0.867, 18.99], [3.521, 2.806, 21.161], [9.119, 2.317, 19.287], [1.929, 5.565, 24.476], [7.692, 8.491, 21.148], [7.175, 2.971, 23.401], [6.912, 3.007, 21.352], [4.073, 9.605, 19.528], [8.927, 5.565, 24.478], [0.334, 7.754, 21.146], [7.058, 6.065, 21.072], [5.432, 0.303, 24.492], [1.933, 1.561, 22.912], [0.043, 3.709, 19.396], [8.93, 9.342, 23.086], [1.933, 0.303, 24.49], [5.762, 7.562, 16.113], [1.991, 1.266, 20.774], [2.166, 6.659, 20.789], [5.3, 3.603, 19.496], [2.117, 10.367, 19.109], [6.559, 8.539, 15.373], [7.758, 7.752, 14.547], [7.276, 9.542, 20.126], [3.707, 8.607, 17.734], [1.645, 10.452, 15.391], [3.856, 9.909, 12.466], [0.664, 9.991, 13.093], [6.096, 9.05, 19.339], [4.072, 2.818, 16.064], [7.097, 2.488, 16.504], [7.737, 5.641, 18.698], [3.325, 1.559, 16.385], [2.938, 7.304, 17.762], [2.422, 6.97, 16.333], [3.789, 3.896, 17.068], [8.299, 6.292, 14.711], [9.53, 6.095, 13.958], [6.982, 0.373, 20.918], [8.34, 5.081, 17.475], [3.686, 6.128, 18.327], [7.307, 3.998, 16.884], [1.888, 2.48, 18.955], [8.4, 6.127, 16.286], [0.574, 9.726, 14.608], [0.892, 8.204, 14.684], [5.775, 9.151, 14.116], [10.434, 1.792, 16.85]]}, "structure_after_r2SCAN": {"cell_angstrom": [10.5, 10.5, 30.0], "elements": "Si O Si Si Si O O Si O O Si O O O O O Si O Si O O O O Si O Si Si O O O O Si O O O Si Si Si O O O Si Si Si Si O Si O O O O O O Si O O Si O O O O O O O O O Si O O Si O O Hf Hf O O O O Hf O Hf O O O O O O O Hf O O O O Hf Hf O O O Hf Hf O O Hf Hf O O O Hf O O O O O O O Hf Hf O Hf O O O O O O O O Hf O Hf O Hf Hf O O Hf O Hf O Hf O Hf Hf O O P O P O O O O O P P O O P O O P O O P O O O O P O O O", "tags": "0001010000011000011101010110001101000011101101101010110000110100111010112122212111221112112122221221222122112211222122111122111212112112212211111111111111111111111111111111", "positions_angstrom": [[4.517, 4.554, 6.071], [3.075, 4.313, 6.765], [4.161, 9.939, 6.088], [7.095, 4.547, 12.618], [8.043, 7.101, 6.154], [4.225, 0.6, 10.119], [4.951, 3.144, 5.415], [3.866, 0.668, 8.569], [1.1, 3.578, 8.431], [8.564, 9.489, 8.52], [5.426, 1.963, 6.432], [9.829, 9.843, 10.732], [9.979, 1.484, 12.102], [9.339, 2.092, 8.159], [1.422, 2.11, 6.324], [8.844, 5.83, 5.558], [1.598, 0.598, 6.905], [9.605, 4.248, 17.294], [3.422, 0.528, 11.523], [7.62, 8.155, 10.56], [9.036, 8.365, 6.216], [5.654, 3.818, 12.521], [6.899, 2.22, 6.997], [1.608, 4.937, 12.376], [2.257, 0.732, 8.383], [6.508, 6.998, 10.878], [8.98, 8.743, 9.902], [7.51, 6.721, 7.652], [4.508, 1.939, 7.786], [8.569, 0.456, 6.263], [3.546, 7.72, 13.877], [1.002, 7.282, 10.405], [5.689, 4.797, 7.178], [3.068, 4.303, 12.028], [2.621, 10.382, 5.869], [6.006, 6.187, 7.95], [9.541, 4.578, 6.273], [8.461, 1.982, 6.778], [5.42, 7.596, 11.933], [5.804, 6.362, 9.547], [2.113, 8.307, 10.344], [9.264, 9.726, 7.052], [4.135, 3.345, 12.772], [2.248, 7.059, 14.543], [1.624, 3.633, 6.878], [1.818, 0.615, 11.25], [0.324, 0.175, 11.694], [5.227, 0.574, 5.617], [7.251, 5.711, 11.522], [0.638, 4.596, 6.014], [3.818, 3.446, 14.39], [5.017, 7.252, 7.23], [10.033, 7.474, 9.767], [4.689, 8.534, 13.052], [9.304, 4.631, 7.907], [4.519, 5.859, 5.08], [5.155, 7.275, 5.603], [0.322, 10.137, 7.097], [0.518, 3.784, 12.605], [7.417, 9.643, 15.991], [6.736, 7.377, 5.219], [1.813, 5.774, 13.723], [4.384, 8.617, 5.182], [4.37, 9.854, 7.728], [1.117, 5.867, 11.128], [9.744, 3.5, 10.351], [9.746, 3.07, 11.918], [8.979, 3.137, 5.756], [7.13, 5.312, 14.083], [10.008, 3.449, 8.792], [3.898, 1.832, 12.352], [8.295, 3.482, 12.494], [3.803, 2.684, 22.967], [3.463, 3.798, 18.87], [9.046, 1.274, 22.482], [3.805, 1.312, 24.441], [2.056, 3.802, 22.665], [8.17, 1.951, 15.245], [0.304, 2.688, 22.962], [8.621, 9.76, 18.878], [5.43, 1.472, 20.219], [3.92, 5.066, 20.565], [5.551, 1.274, 22.481], [3.801, 6.572, 24.412], [3.596, 7.87, 20.578], [9.752, 9.974, 14.913], [7.226, 1.564, 17.43], [2.058, 9.059, 22.653], [5.889, 4.545, 20.694], [1.787, 7.297, 18.387], [7.303, 4.133, 24.485], [9.733, 4.544, 20.094], [3.8, 4.13, 24.487], [0.306, 7.942, 22.933], [5.551, 5.28, 24.051], [9.052, 3.799, 22.67], [9.518, 7.328, 18.548], [3.809, 9.368, 24.471], [9.056, 0.018, 24.059], [0.285, 8.692, 18.951], [5.551, 3.8, 22.675], [0.305, 4.133, 24.48], [7.306, 7.939, 22.937], [9.044, 0.481, 16.673], [0.302, 6.572, 24.405], [5.549, 6.527, 22.459], [0.164, 9.837, 17.306], [9.004, 6.321, 20.183], [5.56, 9.057, 22.656], [2.056, 6.532, 22.455], [0.359, 2.262, 20.778], [5.691, 2.361, 15.517], [7.3, 1.314, 24.442], [0.308, 9.37, 24.471], [0.305, 1.313, 24.432], [9.209, 0.907, 20.409], [3.807, 7.94, 22.935], [7.3, 6.573, 24.414], [1.726, 0.692, 16.949], [3.891, -0.0, 20.786], [1.692, 4.71, 19.252], [0.282, -0.291, 20.439], [9.047, 6.529, 22.456], [7.31, 9.369, 24.476], [4.905, 0.592, 18.57], [3.609, 2.497, 20.716], [9.405, 1.746, 18.693], [2.055, 5.28, 24.044], [7.82, 8.207, 20.692], [7.301, 2.686, 22.968], [7.064, 2.722, 20.915], [4.181, 9.322, 19.128], [9.053, 5.28, 24.046], [0.436, 7.407, 20.737], [7.268, 5.743, 20.875], [5.558, 0.018, 24.06], [2.059, 1.276, 22.48], [0.132, 3.384, 18.883], [9.056, 9.057, 22.654], [2.059, 0.018, 24.057], [5.973, 7.489, 16.036], [2.11, 0.942, 20.381], [2.328, 6.362, 20.364], [5.419, 3.342, 19.127], [2.246, 10.08, 18.765], [6.692, 8.518, 15.287], [7.844, 7.753, 14.365], [7.377, 9.25, 19.68], [3.731, 8.348, 17.318], [1.777, 10.271, 15.07], [3.931, 9.764, 12.359], [0.623, 9.63, 12.913], [6.189, 8.76, 18.916], [4.161, 2.737, 15.728], [7.114, 2.419, 16.207], [7.67, 5.494, 18.396], [3.405, 1.466, 15.931], [3.024, 7.022, 17.449], [2.538, 6.532, 16.065], [3.938, 3.718, 16.835], [8.324, 6.269, 14.474], [9.519, 6.035, 13.674], [7.102, 0.084, 20.476], [8.277, 4.959, 17.159], [3.77, 5.936, 18.182], [7.204, 3.967, 16.503], [2.035, 2.185, 18.581], [8.472, 6.048, 16.036], [0.607, 9.532, 14.46], [0.925, 8.018, 14.69], [5.812, 9.128, 14.094], [10.702, 1.719, 16.457]]}, "run_times": ["melt and quench of 2 cells with the learned potential PET-MAD, 64 runs (172 atoms): 2,562 to 6,478 s each on 4 vCPUs (AMD EPYC, Intel Xeon).", "r²SCAN relaxation, 127 runs (172 atoms): 106 to 929 s each on 16 vCPUs (AMD EPYC, Intel Xeon).", "HSE06 single point, 4 runs (172 atoms): 365 to 768 s each on 16 vCPUs (AMD EPYC, Intel Xeon)."]}